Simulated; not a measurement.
{"formula": "Si2ON2", "space_group": "Cmc2_1", "property": "point defect", "of": {"defect": "interstitial H"}, "method": {"name": "HSE06 supercell at one k-point, with the atoms relaxed from where r²SCAN left them after a search in PBEsol, and corrected for its size, with r²SCAN's changes of energy in a larger supercell of 160 atoms", "program": "VASP 6.6.1, with our DFT code for the band gap and the permittivities, and pydefect 0.10.1 for the correction", "known_error": "Hydrogen's levels were 0.09 eV from measured ones on average in eight semiconductors, though in wide gaps it came out deep where a shallow state is also seen; those tests had no larger supercell and no relaxation in the hybrid."}, "notes": ["Charges from +1 to −1 were calculated, in a supercell of 80 atoms whose images lie 10.5 Å apart. There, at one mean-value k-point, away from Γ, VASP relaxed 16 defect structures with PBEsol, and then, with r²SCAN, the best at each charge that the defect held. A relaxation stops, often at its first step in the second functional, once it is predicted to gain under 4 meV more in the first or 8 meV in the second, and that gain is counted. One that runs out of steps may have up to 50 meV left. The size correction (after Kumagai and Oba) uses a static permittivity of 5.3 to 6.4 by axis.", "Only its likeliest places were calculated, so a lower one may have been missed. Only the nearest neighbours are listed, so longer bonds may be left out.", "The remaining notes are on the crystal's structure and ground state.", "The gap in r²SCAN is typically 20 to 30% too narrow, by our tests."], "caution": "Some of these results are doubtful; see the notes after them.", "values": {"host_band_gap_eV": 6.59, "stable_charges": [1, -1], "transition_levels": [{"charges": "+1/-1", "above_valence_band_eV": 3.87, "below_conduction_band_eV": 2.72}]}, "structure": {"cell": {"a": 8.885, "b": 5.501, "c": 4.856}, "sites": [["Si", "8b", 0.1768, 0.1506, 0], ["O", "4a", 0, 0.2108, 0.0513], ["N", "8b", 0.2183, 0.1241, 0.6552]], "relaxed_in": "r²SCAN", "starting_structure": "a measured one from the Crystallography Open Database"}, "ground_state": {"method": "r²SCAN", "program": "our DFT code", "energy_above_hull_meV_per_atom": 0, "magnetic_order": "none"}, "notes_on_the_results": {"notes": ["VASP then relaxed the perfect cell and three of the defect's structures in HSE06, on the same lattice. The perfect cell's atoms moved by up to 0.03 Å, which gained 0.02 eV, and the defect's structures were given the same moves beforehand. The valence-band top is the perfect cell's highest level, moved by r²SCAN's step from its k-point to the true top. The gap of 6.59 eV is HSE06's by our DFT code on r²SCAN's structure, less the 0.02 eV by which relaxing narrowed it at the cell's k-point.", "With r²SCAN, VASP also relaxed the states that are stable or nearly so in a larger supercell, of 160 atoms whose images lie 13.2 Å apart, and corrected them likewise. That changed their energies by −0.02 eV at +1, 0.00 eV at 0 and +0.01 eV at −1. HSE06 wasn't run in that cell, and its energies at those charges are given the same changes.", "As the Fermi level rises through the gap, the defect's charge goes from +1 to −1. (+1/−1) lies 3.87 eV above the valence-band top and 2.72 eV below the conduction-band bottom. It takes more than one electron at once (negative U), and there the charge 0 lies 0.50 eV higher.", "Counting from the valence-band top, the study from r²SCAN's energies, in HSE06's gap of 6.61 eV on r²SCAN's structure, has (+1/−1) at 3.86 eV.", "At a charge of +1, it has 1 N at 1.05 Å. At a charge of −1, it has 2 Si at 1.72 to 1.77 Å.", "The defect's own relaxation in HSE06 gained 0.02 eV at +1, 0.00 eV at 0 and 0.01 eV at −1.", "From H₂ gas at 1000 K and 1 bar, whatever else that would form, H⁺ costs −1.11 eV with the Fermi level at the valence-band top.", "HSE06 often makes so wide a gap too narrow, by a few tenths of an eV or, in the widest, by over 2 eV, so levels may lie further from one edge or both than is given, and one just inside the true gap may be missed."]}, "run_times": {"this_property": ["Our DFT code, r²SCAN single point (10 atoms, 72 k-points): 4 s on 4 vCPUs (AMD EPYC).", "Our DFT code, HSE06 single point with band energies (10 atoms, 60 k-points, bands at 2 k-points): 28 s on 16 vCPUs (AMD EPYC).", "Our DFT code, r²SCAN single point with band energies (10 atoms, 180 k-points, bands at 4 k-points): 5 s on 4 vCPUs (AMD EPYC).", "Our DFT code, r²SCAN DFPT Γ-point phonons, permittivity and Born charges with their ground state (10 atoms, 72 k-points, further k-points of its own for the field's response): 14 s on 16 vCPUs (AMD EPYC).", "pydefect, finite-size charge corrections, 20 runs: 2 s each on 4 vCPUs, summing to 40 s.", "Its runs, timed or not, include those on the perfect crystal, and the semilocal search for the defect's structures."]}}